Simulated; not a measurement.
{"formula": "Tl2Co3F8", "space_group": "C2/m", "property": "Bader charges", "method": {"name": "r²SCAN+U+rVV10 (U = 2.3 eV on Co), with Bader's analysis of the density", "program": "our DFT code", "known_error": "In our tests on over 100 crystals, our DFT code's and VASP's mean charges of an element differed by 0.01 e in the median, and by about 0.3 e at most, in perchlorates, where our DFT code's match a calculation with all the electrons."}, "notes": ["A Bader charge is not an oxidation state: in a salt it's usually smaller, and in an alloy it also counts how the atoms share the space.", "Our own script averages the atoms' charges, and gives any maximum of the density on a bond between two like atoms of a non-metal or metalloid to those atoms.", "The values leave out spin–orbit coupling.", "The remaining notes are on the crystal's structure and ground state.", "In our tests on five chlorides and bromides, the gap in r²SCAN with a U was up to 1.5 eV too narrow. We have tested no fluoride, whose gap may be several eV too narrow.", "With spin–orbit coupling a gap in r²SCAN+U+rVV10 is usually too narrow, so it needn't be nearer the real one than the gap without.", "r²SCAN+U+rVV10 can choose the wrong magnetic order, or give one to a crystal that really has none."], "caution": "The crystal's structure or ground state is in some doubt; see the notes after the results.", "structure": {"cell": {"a": 13.104, "b": 6.248, "c": 5.404, "beta": 108.46}, "sites": [["Tl", "4i", 0.2851, 0, 0.8302], ["Co", "2a", 0, 0, 0], ["Co", "4h", 0, 0.2548, 0.5], ["F", "4i", 0.0833, 0, 0.4005], ["F", "4i", 0.4057, 0, 0.5446], ["F", "8j", 0.0831, 0.2294, 0.884]], "relaxed_in": "r²SCAN+U+rVV10 (U = 2.3 eV on Co)", "starting_structure": "a calculated one from the Alexandria database"}, "values": {"mean_charges_e": {"Tl": 0.88, "Co": 1.53, "F": -0.79}, "mean_basin_volumes_Å3": {"Tl": 31.9, "Co": 9.3, "F": 14.5}}, "ground_state": {"method": "r²SCAN+U+rVV10", "program": "our DFT code", "energy_above_hull_meV_per_atom": 62, "magnetic_order": "ferromagnetic", "kind_of_order_is_decided_in_this_method": false}, "notes_on_the_results": {"notes": ["The remaining notes are on the crystal's structure and ground state.", "The magnetic order is undecided, since the lowest states are too close to rank with confidence.", "The gap depends on the order: in r²SCAN+U+rVV10 and on the same k-points, another state, with opposed spins and no net moment, has a gap that is 0.15 eV wider."]}, "run_times": {"this_property": ["Our DFT code, r²SCAN+U+rVV10 single point with Bader charges (13 atoms, 192 k-points, spin-polarised): 32 s on 16 vCPUs (AMD EPYC)."]}}